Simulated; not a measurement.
{"formula": "Mg2(BO3)F", "space_group": "Pnma", "property": "lattice thermal conductivity", "of": {"temperature_K": 600}, "method": {"name": "the phonons' Boltzmann equation with three-phonon, four-phonon and isotope scattering, and wave-like tunnelling between branches, on forces from r²SCAN", "program": "The DFT code, phono3py 4.13 and FourPhonon 1.3, with our own scripts for the force constants", "known_error": "In our test of r²SCAN near 300 K on 44 crystals that are bonded in three dimensions, it lay typically 13% above single crystals' measured values and 50% above polycrystals', and one in ten was off by a factor of 2."}, "notes": ["The conductivity is a mean over directions, for the perfect lattice as it is at 0 K, whether or not that survives to this temperature.", "The force constants were fitted to the forces in 50 randomly displaced supercells, with Born charges found by perturbation theory with r²SCAN.", "The strongest bonds set the cubic forces' share, which says little of a loosely held atom.", "The carriers' medians are weighted by the heat that each mode carries, and that of the free path needn't be the product of the other two. These medians follow whichever modes still carry the heat, so more scattering can raise them.", "Branches are counted from the lowest at each wavevector.", "The phonons' mesh has 325 wavevectors, and a listed mode's share of the heat is that of all its equivalent wavevectors together. The modes nearest Γ also stand for the longer waves that the mesh misses, so their shares, and those of the lowest frequencies, depend on the mesh.", "Tunnelling between branches is in the conductivity, and is left out of the shares of the heat and of the medians.", "The grains' walls are taken to scatter every phonon. The values by axis within one grain have the bulk crystal's tunnelling.", "An element's sites are numbered in the order in which the structure lists them.", "Wavevectors q are in the reciprocal axes of the conventional cell.", "The remaining notes are on the crystal's structure and ground state.", "The gap in r²SCAN is typically 20 to 30% too narrow, by our tests."], "values": {"conductivity_W_per_m_K": 5.0, "conductivity_by_axis_W_per_m_K": {"a": 4.5, "b": 6.4, "c": 4.1}, "isotopically_pure_conductivity_W_per_m_K": 5.1, "conductivity_in_100_nm_grains_W_per_m_K": 4.4, "conductivity_by_axis_within_one_100_nm_grain_W_per_m_K": {"a": 3.9, "b": 5.7, "c": 3.5}, "frequency_below_which_heat_is_carried_in_100_nm_grains_cm-1": {"50%": 137, "90%": 331}, "percent_of_heat_by_the_lowest_three_branches_in_100_nm_grains": 45, "lattice_thermal_diffusivity_mm2_per_s": 1.3, "isochoric_heat_capacity_MJ_per_m3_K": 3.71, "heat_carriers": {"median_free_path_nm": 7.2, "median_speed_km_per_s": 3.9, "median_lifetime_ps": 1.7, "percent_of_heat_capacity_that_carries_half_the_heat": 1.3}, "frequency_below_which_heat_is_carried_cm-1": {"50%": 114, "90%": 305}, "percent_of_heat_by_frequency_cm-1": {"0 to 50": 11, "50 to 100": 32, "100 to 150": 18, "150 to 200": 14, "200 to 250": 9, "250 to 300": 5, "300 to 350": 3, "350 to 400": 2, "400 to 450": 1, "over 450": 4}, "percent_of_heat_by_branch": {"1": 20, "2": 16, "3": 17, "4": 4, "5": 4, "6": 3, "7 to 84": 36}, "modes_that_carry_the_most_heat": [{"branch": 3, "at": "q = (1/5, 0, 0)", "equivalent_wavevectors": 2, "frequency_cm-1": 68, "speed_km_per_s": 9.2, "lifetime_ps": 9.4, "percent_of_heat": 3.4}, {"branch": 2, "at": "q = (1/5, 1/13, 0)", "equivalent_wavevectors": 4, "frequency_cm-1": 59, "speed_km_per_s": 5.2, "lifetime_ps": 12, "percent_of_heat": 2.6}, {"branch": 1, "at": "q = (0, 1/13, 0)", "equivalent_wavevectors": 2, "frequency_cm-1": 28, "speed_km_per_s": 3.5, "lifetime_ps": 40, "percent_of_heat": 2.5}, {"branch": 1, "at": "q = (0, 0, 1/5)", "equivalent_wavevectors": 2, "frequency_cm-1": 24, "speed_km_per_s": 3.4, "lifetime_ps": 51, "percent_of_heat": 2.5}, {"branch": 3, "at": "q = (0, 1/13, 1/5)", "equivalent_wavevectors": 4, "frequency_cm-1": 84, "speed_km_per_s": 7.5, "lifetime_ps": 4.7, "percent_of_heat": 2.1}, {"branch": 2, "at": "q = (1/5, 1/13, 1/5)", "equivalent_wavevectors": 8, "frequency_cm-1": 66, "speed_km_per_s": 5.2, "lifetime_ps": 5.3, "percent_of_heat": 2.0}, {"branch": 2, "at": "q = (1/5, 0, 1/5)", "equivalent_wavevectors": 4, "frequency_cm-1": 58, "speed_km_per_s": 5.5, "lifetime_ps": 8.2, "percent_of_heat": 1.8}, {"branch": 3, "at": "q = (0, 1/13, 0)", "equivalent_wavevectors": 2, "frequency_cm-1": 68, "speed_km_per_s": 8.0, "lifetime_ps": 5.3, "percent_of_heat": 1.8}], "heat_capacity_weighted_anharmonic_linewidth_percent_of_frequency": 3.6, "cubic_forces_at_classical_thermal_displacements_percent_of_harmonic": 19, "four_phonon_percent_of_heat_carrying_phonons_scattering": 13, "tunnelling_percent_of_conductivity": 22}, "structure": {"cell": {"a": 9.328, "b": 3.091, "c": 9.41}, "sites": [["Mg", "4c", 0.1017, 0.25, 0.1813], ["Mg", "4c", 0.1345, 0.25, 0.57], ["B", "4c", 0.173, 0.25, 0.87], ["O", "4c", 0.0285, 0.25, 0.8571], ["O", "4c", 0.2387, 0.25, 0.0025], ["O", "4c", 0.2569, 0.25, 0.7483], ["F", "4c", 0.0081, 0.25, 0.39]], "relaxed_in": "r²SCAN", "starting_structure": "a measured one from the Crystallography Open Database"}, "ground_state": {"method": "r²SCAN", "program": "dft", "energy_above_hull_meV_per_atom": 4, "magnetic_order": "none"}, "notes_on_the_results": {"notes": ["The conductivity would be 14% higher without four-phonon scattering, and 1% lower in the relaxation-time approximation.", "Our own correction for the longest sound waves, which phono3py's mesh samples poorly, gives 9% of the conductivity.", "Tunnelling isn't calculated again for the mean values without four-phonon scattering, with one isotope of each element and in grains, but is held at 1.1 W/(m K).", "By the fitted force constants, the lowest optical mode at Γ is 101 cm⁻¹, moving the atoms mostly along b, with 55% of its kinetic energy on O (21% on O3 and 21% on O1) and 43% on Mg (31% on Mg1 and 13% on Mg2); and the lowest mode of the waves that double the cell, at q = (0, 0, 1/2), is 60 cm⁻¹, moving the atoms mostly along b, with 41% of its kinetic energy on Mg (21% on Mg2 and 20% on Mg1), 40% on O (14% on O2 and 14% on O3) and 12% on F.", "A separate calculation of its harmonic spectrum, by frozen waves, found no imaginary mode at its own wavevectors."]}, "run_times": {"this_property": ["Drawing of randomly displaced supercells: 2 s on 4 vCPUs (AMD EPYC).", "r²SCAN single point, 54 runs: from 10 s (112 atoms, 4 k-points) to 32 s (140 atoms, 2×2×2 k-mesh) on 16 vCPUs (AMD EPYC), summing to 14 min.", "r²SCAN DFPT permittivity and Born charges with their ground state (28 atoms, 32 k-points, further k-points of its own for the field's response): 15 s on 16 vCPUs (AMD EPYC).", "phono3py and FourPhonon, phonon Boltzmann transport with three-phonon scattering and randomly sampled four-phonon processes, after a fit of force constants to given forces (28 atoms, 325 three-phonon q-points): 6.0 min on 16 vCPUs (Intel Xeon).", "Together these used 5.5 vCPU-hours."]}}